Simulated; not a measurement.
{"formula": "Ti8In2C3N3", "space_group": "P-3m1", "property": "Bader charges", "method": {"name": "r²SCAN, with Bader's analysis of the density", "program": "our DFT code", "known_error": "In our tests on over 100 crystals, our DFT code's and VASP's mean charges of an element differed by 0.01 e in the median, and by about 0.3 e at most, in perchlorates, where our DFT code's match a calculation with all the electrons."}, "notes": ["Sites are numbered by element in the order of the structure's list, and are given only where an element's atoms differ by 0.05 e or more.", "A Bader charge is not an oxidation state: in a salt it's usually smaller, and in an alloy it also counts how the atoms share the space.", "Our own script averages the atoms' charges, and gives any maximum of the density on a bond between two like atoms of a non-metal or metalloid to those atoms.", "Electrons between the atoms, as in an electride, count as an atom's unless the density has a maximum there."], "structure": {"cell": {"a": 3.073, "c": 23.864}, "sites": [["Ti", "2c", 0, 0, 0.1503], ["Ti", "2c", 0, 0, 0.3532], ["Ti", "2d", "1/3", "2/3", 0.05], ["Ti", "2d", "1/3", "2/3", 0.4484], ["In", "2d", "1/3", "2/3", 0.2527], ["C", "1a", 0, 0, 0], ["C", "2d", "1/3", "2/3", 0.8931], ["N", "1b", 0, 0, 0.5], ["N", "2d", "1/3", "2/3", 0.6018]], "relaxed_in": "r²SCAN", "starting_structure": "a calculated one from the Open Quantum Materials Database"}, "values": {"mean_charges_e": {"Ti": 1.63, "In": -0.83, "C": -1.92, "N": -1.87}, "charges_of_unlike_sites_e": {"Ti1": 1.52, "Ti2": 1.43, "Ti3": 1.76, "Ti4": 1.81, "N1": -1.83, "N2": -1.9}, "mean_basin_volumes_Å3": {"Ti": 9.0, "In": 24.8, "C": 12.8, "N": 11.8}}, "ground_state": {"method": "r²SCAN", "program": "our DFT code", "energy_above_hull_meV_per_atom": 20, "magnetic_order": "none"}, "run_times": {"this_property": ["Our DFT code, r²SCAN single point with Bader charges (16 atoms, 576 k-points): 10 s on 16 vCPUs (AMD EPYC)."]}}